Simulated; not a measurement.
{"formula": "NaCrSnF6", "space_group": "P-31c", "property": "magnetic ground state among collinear orders", "method": {"name": "r²SCAN+U (U = 1 eV on Cr)", "program": "dft", "known_error": "On oxides and halides with a U in our tests, it told rightly whether a magnet has a net moment or is an antiferromagnet in 158 of 184, missed measured ordered moments by 0.3 μB on average, and gave an order to 10 of 11 that really have none. Its competing phases and elements may have used any of our builds. Put on one zero, their energies agreed within 0.13 meV per atom in nine of ten, but about one magnetic run in fifty ended in another state."}, "notes": ["The moments are spins alone, and a site's is that within a sphere whose radius is about 0.4 of its atom's shortest bond.", "The values with spin–orbit coupling rest on a further run, with no atom moved and the spins started along c. All the others leave it out.", "In our tests on five chlorides and bromides, the gap in r²SCAN with a U was up to 1.5 eV too narrow. We have tested no fluoride, whose gap may be several eV too narrow."], "caution": "Some of these results are doubtful; see the notes after them.", "structure": {"cell": {"a": 5.531, "c": 9.787}, "sites": [["Na", "2c", "1/3", "2/3", 0.25], ["Cr", "2d", "2/3", "1/3", 0.25], ["Sn", "2b", 0, 0, 0], ["F", "12i", 0.046, 0.3807, 0.6393]], "relaxed_in": "r²SCAN+U (U = 1 eV on Cr)", "starting_structure": "a calculated one from the Alexandria database"}, "values": {"magnetic_order": "ferromagnetic", "kind_of_order_is_decided_in_this_method": false, "net_moment_μB_per_formula_unit": 3.0, "magnetisation_T": 0.27, "site_moments_μB": {"Cr": 2.42}, "with_spin_orbit": {"sizes_of_spin_moments_μB": {"Cr": 2.42}, "net_spin_moment_μB_per_formula_unit": 3.0}, "without_it_on_the_same_k_points": {"sizes_of_spin_moments_μB": {"Cr": 2.42}, "net_spin_moment_μB_per_formula_unit": 3.0}, "list_of_orders": [{"order": "spins opposed in 2/3 of the Cr–Cr pairs at 5.53 Å and 2/3 at 5.84 Å", "energy_meV_per_magnetic_atom": -0.1}, {"order": "spins opposed in 2/3 of the Cr–Cr pairs at 5.53 Å and half at 5.84 Å", "energy_meV_per_magnetic_atom": 0.0}, {"order": "spins opposed in 2/3 of the Cr–Cr pairs at 5.53 Å and 1/3 at 5.84 Å", "energy_meV_per_magnetic_atom": 0.0}, {"order": "parallel spins", "energy_meV_per_magnetic_atom": 0}]}, "ground_state": {"method": "r²SCAN+U", "program": "dft", "energy_above_hull_meV_per_atom": 40}, "notes_on_the_results": {"notes": ["By their coarse meshes of k-points, the list's energies can be several meV off.", "The lowest orders that were compared lie within 1 meV per magnetic atom of each other, so in this method the crystal would order only below about 10 K, if at all, unless other pairs of spins couple more strongly.", "The magnetic order is undecided, since the lowest states are too close to rank with confidence. One of them has opposed spins and no net moment, and the values are for another.", "This is the lowest state found from seven collinear starts. The list's distances and energies, per Cr, are from rougher runs with fewer k-points, on the structure relaxed from parallel spins. The differences below zero are too small for those runs to tell, and the lowest had no final run. The gap depends on the order: in r²SCAN+U and on the same k-points, another state, with opposed spins and no net moment, has a gap that is 0.34 eV wider. The list leaves out further states, from +0.1 up."]}}